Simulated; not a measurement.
{"title": "NH₃(g) + Cl* → NH₂* + HCl(g), at a surface Ga atom on otherwise H-covered GaN(0001)", "sort": "exchange with a surface group", "process": "epitaxy on GaN from the vapour, or its doping, pretreatment or contamination", "equation": "NH₃(g) + Cl* → NH₂* + HCl(g)", "surface": "H-covered GaN(0001): the face that ends in Ga. Three top atoms in four bear H, except at the reacting site. The site is two neighbouring top atoms (Ga and Ga), of which the first bears Cl and the second H. The step takes place at the first of those two atoms. In the equation, * marks a group on the surface.", "molecules": ["ammonia"], "series": [{"series": "exchange with a surface group, as the reaction changes (crystal: GaN; face: (0001); cover of the other sites: H; other atom's group: H; at a surface Ga atom, with one top atom in four uncovered)", "what_changes": "the reaction", "here": "NH₃(g) + Cl* → NH₂* + HCl(g)"}, {"series": "exchange with a surface group, as the crystal changes (reaction: NH₃(g) + Cl* → NH₂* + HCl(g); face: (0001); cover of the other sites: H; other atom's group: H)", "what_changes": "the crystal", "here": "GaN, at a surface Ga atom, with one top atom in four uncovered"}], "method": {"slab": "The slab has 8 atomic layers, and was built at the bulk's r²SCAN+rVV10 lattice constants. Its lowest two layers are held, as is the underside's ending of H on three dangling bonds in four and BF₃ on the fourth. The top's reconstruction and cover were chosen, and weren't tested against others. For this record DFT relaxed all but the 45 held atoms of the slab's 126 (Ga₄₈B₃N₄₈H₁₇ClF₉), in a periodic cell of 11.01 by 11.01 Å at 120° (1.05 nm²) that is 25 Å high.", "dft": "Plane-wave PAW DFT in our DFT code, with a cutoff of 570 eV (around which the plane waves fade out), a 2×2 mesh of k-points shifted from Γ by 0.5 and 0.5 of a step, Gaussian smearing of 0.02 eV and a dipole correction. Each gas is one molecule in a box, at the same cutoff. Structures were converged on r²SCAN+rVV10's own forces, to 0.03 eV/Å unless a doubt says otherwise, by our optimiser, in which a learned potential only chooses the next point. Each energy is then a single point with a search for lower electronic states, magnetic ones included. The values in HSE06-D3(BJ), rev-vdW-DF2, RPBE and ωB97M-V are such single points on r²SCAN+rVV10's structures, and not those methods' own minima or saddles. RPBE has no dispersion term, so can put a state that dispersion binds, as it does a large adsorbed molecule, far too high.", "search": "Paths were searched with the potential PET-MAD (PET-MAD-S 1.6, learned from r²SCAN without spin), with D3(BJ) added. From 1 choice of reacting atoms it relaxed 240 poses with the bonds half made, tried to climb from 4 of them to saddles, and drove the bonds from 30 other starts, and found 12 paths, repeats included. One of the lowest paths was then tried in DFT. A path, or another reaction altogether, may exist.", "zero_point_terms": "They are harmonic, from the vibrations of 9 atoms at and around the reacting bonds, with all the others held. Each is for r²SCAN+rVV10's own states, and needn't suit a method whose value is between others.", "warnings": "The optimiser's points go through the program's interface for dynamics, which can warn of a trajectory's energy whenever the search jumps to an unrelated structure. A real change of electronic state at a given structure shows against its single point, and is then listed as a doubt."}, "known_errors": ["This sort of step hasn't been checked against measurements. Where 17 of our saddles' energies from the gas were set against experiments, mostly for small molecules on silicon and metals, r²SCAN+rVV10 was off by 0.38 eV on average (70% of their mean size), and too low in 16. On the same structures the error was 0.30 eV (55%) in rev-vdW-DF2, 0.28 eV (51%) in RPBE.", "In 94 random steps of this kind, a second search with two to four times the tries found a path more than 0.1 eV lower, or one with no barrier, in 6, where barriers averaged 1.0 eV. Six slower ones hadn't ended, and neither search can find a mechanism that wasn't among its routes.", "On our structures, mostly of non-metals, VASP's single points repeated 133 of r²SCAN+rVV10's barriers to 0.008 eV on average (1% of their mean size), and 159 reaction energies to 0.012 eV (1%). A finer k-mesh moved such values by under 0.01 eV on average (under 1%), and by 0.17 eV at most.", "Energies are electronic ones, extrapolated to no smearing, with no zero-point, thermal or entropy terms and no spin–orbit coupling. They hold for this slab and coverage, and the slab's size wasn't varied for this case."], "reacting_bonds": {"where_the_product's_search_began": "the molecule's H atom bonds to the surface group's Cl atom, and the rest of the molecule stays on the surface", "bonds_to_form": ["H128–Cl126"], "bonds_to_break": ["N127–H128"], "pairs_that_the_search_drew_together": ["N127–Ga6"], "bonds_free_to_break_or_stay": ["Ga6–Cl126"]}, "outcome": "No path for this step was found, so the barrier is unknown. One search ended thus: “It reacted in another way first.” The product is the lowest that a separate search with the potential found, relaxed by DFT.", "values": [{"quantity": "barrier", "definition": "No path was found.", "eV": null}, {"quantity": "adsorption energy", "definition": "The energy of the adsorbed complex less that of the reactants apart. It's negative where the gas binds, before it reacts. Only places near the reacting sites were searched.", "eV": {"r²SCAN+rVV10": -2.17, "HSE06-D3(BJ)": -2.17, "rev-vdW-DF2": -1.94, "RPBE": -1.35, "ωB97M-V": -2.17}, "agreement": "The slab's 4 methods with dispersion agree on the sign, and span 0.23 eV, or 11% of r²SCAN+rVV10's value. RPBE, without dispersion, has the same sign as r²SCAN+rVV10.", "zero_point_term_to_add_eV": {"r²SCAN+rVV10": 0.14}}, {"quantity": "reaction energy", "definition": "The energy of the products apart less that of the reactants apart. It's negative where the step releases energy.", "eV": {"r²SCAN+rVV10": 0.72, "HSE06-D3(BJ)": 0.77, "rev-vdW-DF2": 0.68, "RPBE": 0.79, "ωB97M-V": 0.74}, "agreement": "The slab's 4 methods with dispersion agree on the sign, and span 0.09 eV, or 12% of r²SCAN+rVV10's value. RPBE, without dispersion, has the same sign as r²SCAN+rVV10.", "zero_point_term_to_add_eV": {"r²SCAN+rVV10": -0.04}}], "states": {"about": "All of these are r²SCAN+rVV10's, unless a key names another method. An atom's number is its place in the cell, and a bonded neighbour is any atom within about 1.3 times the sum of the covalent radii, which at a saddle can be a mere contact. Energies count from the surface before the step, with any arriving gas far away. Stiff vibrations are the harmonic ones above 1300 cm⁻¹, of the atoms around the reacting bonds alone. A slab's gap and edges are those of the whole thin slab at its k-points, surface states and underside included, so they aren't the material's own. Those points omit Γ, so they can overstate even the slab's gap, and serve only to compare states. Where a molecule has no bound empty level, its LUMO is a state of its box. The dipole is the whole cell's, and is positive where its positive end is on top.", "in_order": [{"state": "the surface before the step", "is": "a minimum", "lengths_Å": {"Ga6–Cl126": 2.17}, "bonded_neighbours_Å": {"Ga6": "N17 1.94, N20 1.96, N16 1.96, Cl126 2.17", "Cl126": "Ga6 2.17"}, "bader_charges_e": {"Ga6": 1.67, "Cl126": -0.63}, "gap_eV": {"r²SCAN+rVV10": 3.22, "HSE06-D3(BJ)": 4.12}, "band_edges_from_the_vacuum_eV": {"r²SCAN+rVV10": {"highest_filled": -7.43, "lowest_empty": -4.21}, "HSE06-D3(BJ)": {"highest_filled": -7.97, "lowest_empty": -3.85}}, "dipole_e_Å": 0.46}, {"state": "the arriving gas", "is": "a molecule of NH₃", "lengths_Å": {"N127–H128": 1.01}, "stiff_vibrations_per_cm": [1670, 1670, 3475, 3593, 3595], "bonded_neighbours_Å": {"N127": "H130 1.01, H128 1.01, H129 1.01", "H128": "N127 1.01"}, "bader_charges_e": {"N127": -1.05, "H128": 0.35}, "homo_lumo_gap_eV": {"r²SCAN+rVV10": 6.24, "HSE06-D3(BJ)": 6.76}}, {"state": "the adsorbed complex", "is": "a minimum off the path, the lowest that was found with the gas whole, which may lie at another site", "energy_eV": -2.17, "lengths_Å": {"N127–H128": 1.03, "N127–Ga10": 2.03, "H129–Ga10": 2.56}, "stiff_vibrations_per_cm": [1623, 1630, 3313, 3448, 3501], "bonded_neighbours_Å": {"Ga10": "N24 1.92, N22 1.92, N20 1.93, N127 2.03", "N127": "H130 1.02, H129 1.02, H128 1.03, Ga10 2.03", "H128": "N127 1.03", "H129": "N127 1.02"}, "bader_charges_e": {"Ga10": 1.68, "N127": -1.19, "H128": 0.46, "H129": 0.43, "sum over the atoms from the gas": 0.13}, "gap_eV": {"r²SCAN+rVV10": 3.29, "HSE06-D3(BJ)": 4.2}, "dipole_e_Å": 0.92, "other_bonds_since_the_reactants": "Ga10–N127 formed"}, {"state": "the surface after the step", "is": "a minimum", "lengths_Å": {"N127–Ga6": 2.07}, "stiff_vibrations_per_cm": [1542, 3430, 3525], "bonded_neighbours_Å": {"Ga6": "N16 1.92, N17 1.93, N20 1.99, N127 2.07", "N127": "H130 1.02, H129 1.02, Ga6 2.07, Ga1 2.09"}, "bader_charges_e": {"Ga6": 1.66, "N127": -1.3}, "gap_eV": {"r²SCAN+rVV10": 3.23, "HSE06-D3(BJ)": 4.12}, "band_edges_from_the_vacuum_eV": {"r²SCAN+rVV10": {"highest_filled": -6.6, "lowest_empty": -3.37}, "HSE06-D3(BJ)": {"highest_filled": -7.12, "lowest_empty": -3.0}}, "dipole_e_Å": 0.96, "other_bonds_since_the_reactants": "Ga1–N127 formed"}, {"state": "the leaving gas", "is": "a molecule of HCl", "lengths_Å": {"H128–Cl126": 1.28}, "stiff_vibrations_per_cm": [2970], "bonded_neighbours_Å": {"Cl126": "H128 1.28", "H128": "Cl126 1.28"}, "bader_charges_e": {"Cl126": -0.29, "H128": 0.29}, "homo_lumo_gap_eV": {"r²SCAN+rVV10": 7.77, "HSE06-D3(BJ)": 8.29}}]}, "structures": {"about": "Positions in Å of the reacting groups and the atoms that hold them, with the vacuum along +z. The slab is periodic in its plane, so two bonded atoms may be printed a cell apart. The minima and saddles are r²SCAN+rVV10's.", "the surface before the step": "Ga1 3.67 0.00 16.06; Ga6 3.65 3.18 16.42; N16 4.61 1.60 15.77; N17 1.82 3.18 15.77; N20 4.61 4.75 15.76; Cl126 3.67 3.18 18.59", "the surface after the step": "Ga1 3.65 0.16 16.36; Ga6 3.64 2.99 16.36; N16 4.69 1.59 15.58; N17 1.82 3.16 15.77; N20 4.56 4.69 15.86; N127 3.53 1.58 17.88; H129 4.39 1.58 18.43; H130 2.75 1.58 18.53"}, "run_times": ["relaxations with the learned potential PET-MAD and D3(BJ) (126 atoms): 16 s on 8 vCPUs (AMD EPYC).", "search for the step's paths with the learned potential PET-MAD and D3(BJ), 2 runs (130 atoms): 4,245 to 5,733 s each on 16 vCPUs (AMD EPYC).", "r²SCAN+rVV10 relaxation in our DFT code, with the learned potential PET-MAD choosing the steps, 4 runs (126 to 130 atoms): 116 to 457 s each on 16 vCPUs (AMD EPYC 9755, Intel Xeon).", "r²SCAN+rVV10 single point in our DFT code, with a search for lower electronic states, 4 runs (126 to 130 atoms): 142 to 219 s each on 16 vCPUs (AMD EPYC, Intel Xeon, Intel Xeon 6975P-C).", "r²SCAN+rVV10 relaxation of a molecule in our DFT code, with the learned potential PET-MAD choosing the steps, 2 runs (2 to 4 atoms): 22 to 24 s each on 8 vCPUs (AMD EPYC, Intel Xeon).", "r²SCAN+rVV10 single point of a molecule in our DFT code, with a search for lower electronic states, 2 runs (2 to 4 atoms): 16 to 28 s each on 8 vCPUs (AMD EPYC, Intel Xeon).", "r²SCAN+rVV10 search for saddles and their ends in our DFT code, with the learned potential PET-MAD choosing the steps, 2 runs (130 atoms): 3,795 to 4,782 s each on 16 vCPUs (AMD EPYC, Intel Xeon 6975P-C).", "search for the lowest product with the learned potential PET-MAD and D3(BJ) (130 atoms): 307 s on 16 vCPUs (AMD EPYC).", "rev-vdW-DF2 single point of a molecule in our DFT code, with a search for lower electronic states, 2 runs (2 to 4 atoms): 11 to 21 s each on 8 vCPUs (AMD EPYC, Intel Xeon).", "RPBE single point of a molecule in our DFT code, with a search for lower electronic states, 2 runs (2 to 4 atoms): 7 to 10 s each on 8 vCPUs (AMD EPYC, Intel Xeon).", "HSE06-D3(BJ) single point of a molecule in our DFT code, with a search for lower electronic states, 2 runs (2 to 4 atoms): 12 to 19 s each on 8 vCPUs (AMD EPYC, Intel Xeon).", "ωB97M-V single point of a molecule in our DFT code, with a search for lower electronic states, 2 runs (2 to 4 atoms): 30 to 56 s each on 8 vCPUs (AMD EPYC, Intel Xeon).", "rev-vdW-DF2 single point in our DFT code, with a search for lower electronic states, 4 runs (126 to 130 atoms): 115 to 341 s each on 16 vCPUs (Intel Xeon).", "RPBE single point in our DFT code, with a search for lower electronic states, 4 runs (126 to 130 atoms): 158 to 361 s each on 16 vCPUs (AMD EPYC 9755, Intel Xeon).", "HSE06-D3(BJ) single point in our DFT code, with a search for lower electronic states, 3 runs (126 to 130 atoms): 877 to 2,671 s each on 16 vCPUs (AMD EPYC, Intel Xeon).", "ωB97M-V single point in our DFT code, with a search for lower electronic states, 3 runs (126 to 130 atoms): 2,547 to 6,039 s each on 16 vCPUs (AMD EPYC, AMD EPYC 9755, Intel Xeon).", "r²SCAN+rVV10 force constants by finite differences in our DFT code, 4 runs (126 to 130 atoms): 712 to 1,882 s each on 16 vCPUs (AMD EPYC, Intel Xeon).", "r²SCAN+rVV10 force constants by finite differences in our DFT code, 2 runs (2 to 4 atoms): 46 to 49 s each on 8 vCPUs (AMD EPYC, Intel Xeon).", "HSE06-D3(BJ) single point in our DFT code, with a search for lower electronic states (130 atoms): 26 s on one H100.", "ωB97M-V single point in our DFT code, with a search for lower electronic states (130 atoms): 74 s on one H100."]}